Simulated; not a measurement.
{"formula": "La2Pd4SnGe3", "space_group": "P-4m2", "property": "orbital make-up of the electronic states", "method": {"name": "r²SCAN, with Löwdin's projections of the states", "program": "our DFT code", "known_error": "In our tests on 61 crystals, our DFT code and VASP agreed within 0.05 eV on a centre and 1 point on a share nine times in ten, but another choice of orbitals often changes a share by 10 to 60% of itself, and typically moves a centre by 0.1 eV, or by 0.3 for an early metal's d and 0.7 for a metal's p."}, "notes": ["Our DFT code projects the states on free atoms' orbitals, made orthogonal by Löwdin's method, and our own script averages over energy, so counts and shares are approximate.", "A shell's centre is the mean energy of the middle 80% of its filled states, over all its element's atoms, and its marks are the means around their 10% and 90% points. Its count includes its share of the bonds, so a formally empty shell has one too.", "Energies are from the Fermi level, and states are counted down to −12 eV, or −17 for La 5d, Sn 5s, Sn 5p, Ge 4s and Ge 4p. A shell may have gaps between its marks, so its centre is a mean and needn't be a level. Weight in a distant band can pull a mark far out, and the centre too.", "Densities of states are of both spins, and are converged to about 5%, except beside narrow peaks and in dips. Those at the Fermi level are averaged over about 0.1 eV, so beside a steep edge they take in its tail.", "The rest of the states lies in shells that aren't named, such as most elements' outer s, or in no orbital, as between the atoms. Most metals' empty p shells aren't projected on, so their neighbours' counts and shares take in part of that weight.", "The d shell of La is wide enough to take in part of the neighbours' states, so its weight in the filled states and at the Fermi level can be too high.", "The f shell of La is empty in the free atom, so its count is mixed in from other states, and its weight in the filled states and at the Fermi level depends much on the projection.", "These states are calculated without spin–orbit coupling, which would split Sn 5p."], "values": {"filled_shells": {"La 5d": {"electrons_per_atom": 2.0, "centre_eV": -2.41, "lower_mark_eV": -7.3, "upper_mark_eV": -0.3}, "La 4f": {"electrons_per_atom": 0.2, "centre_eV": -1.96, "lower_mark_eV": -5.0, "upper_mark_eV": -0.2}, "Pd 4d": {"electrons_per_atom": 9.2, "centre_eV": -3.53, "lower_mark_eV": -4.9, "upper_mark_eV": -2.0}, "Sn 5s": {"electrons_per_atom": 1.3, "centre_eV": -7.66, "lower_mark_eV": -10.2, "upper_mark_eV": -2.0}, "Sn 5p": {"electrons_per_atom": 2.6, "centre_eV": -3.2, "lower_mark_eV": -7.1, "upper_mark_eV": -0.6}, "Ge 4s": {"electrons_per_atom": 1.4, "centre_eV": -8.78, "lower_mark_eV": -10.0, "upper_mark_eV": -3.0}, "Ge 4p": {"electrons_per_atom": 2.8, "centre_eV": -3.05, "lower_mark_eV": -5.3, "upper_mark_eV": -0.5}}, "states_at_the_fermi_level_per_eV_per_atom": 0.6, "mean_states_per_eV_per_atom_in_ranges_from_the_fermi_level": {"−1.5 to 0 eV": 0.56, "−0.3 to 0 eV": 0.54, "0 to 0.3 eV": 0.5, "0 to 1.5 eV": 0.4}, "shares_at_the_fermi_level_percent": {"Ge 4p": 29, "La 5d": 29, "Pd 4d": 22, "Sn 5p": 6, "La 4f": 4, "Ge 4s": 3, "Sn 5s": 1, "the rest": 6}, "states_at_the_fermi_level_per_eV_per_atom_of_its_element": {"La 5d": 0.86, "La 4f": 0.11, "Pd 4d": 0.33, "Sn 5s": 0.084, "Sn 5p": 0.39, "Ge 4s": 0.061, "Ge 4p": 0.57}}, "structure": {"cell": {"a": 4.401, "c": 10.464}, "sites": [["La", "2g", 0, 0.5, 0.2412], ["Pd", "1a", 0, 0, 0], ["Pd", "1b", 0.5, 0.5, 0], ["Pd", "2g", 0, 0.5, 0.6405], ["Sn", "1c", 0.5, 0.5, 0.5], ["Ge", "1d", 0, 0, 0.5], ["Ge", "2g", 0, 0.5, 0.8773]], "relaxed_in": "r²SCAN", "starting_structure": "a calculated one from the Alexandria database"}, "ground_state": {"method": "r²SCAN", "program": "our DFT code", "energy_above_hull_meV_per_atom": 15, "magnetic_order": "none"}, "notes_on_the_results": {"notes": ["Within 1.5 eV of the Fermi level the density of states, per eV and atom and averaged over about 0.1 eV, is highest (0.79) at −0.80 eV. Within 1.5 eV of the Fermi level it is lowest (0.16) at +1.40 eV."]}, "run_times": {"this_property": ["Our DFT code, r²SCAN single point with density of states (10 atoms, 256 k-points, 1,575-point k-mesh for the density of states): 36 s on 16 vCPUs (AMD EPYC)."]}}